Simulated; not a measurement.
{"subject": "A step of wet etching: the Si–N bond of Si(CH₂SiH₃)(OH)₂–NHSiH₃, attacked in water by F⁻ with NH₄⁺, with 3 further water molecules", "context": "The cluster is a free molecule that stands for one site of SiCN, with no lattice to hold it. The etchant is met in ammonium fluoride. Clusters and etchants are crossed systematically, so this needn't be a workable etch, and one step's rate isn't a film's etch rate.", "cluster_smiles": "O[Si:1](O)(C[SiH3])[NH:2][SiH3]", "etchant_smiles": "[F-:3].[NH4+]", "numbered_atoms": "1 is the centre, 2 leaves it, and 3 or an atom like it attacks. Protons on N, O, S and halogens are free to move, so the names are of the starting forms.", "total_charge": 0, "method": {"search": "A learned potential (OrbMol-v2), with a correction for the solvent that we fitted to DFT, searched at random for the complexes, intermediates and saddles, with protons passing directly or by way of the other molecules. It kept only paths on which the named etchant breaks the named bond, though a water may bind the centre too, and which leave the cluster's other bonds whole. So an attack by another of the molecules, on another bond or on a capping group may be faster. Most of that search ran on a quicker network that we taught to copy the potential, which then refined the lowest. All structures are closed shells, so no path by way of radicals, or of the solid's own electrons and holes, was searched.", "structures_and_vibrations": "B3LYP-D4 in PySCF, in a C-PCM continuum of water with SMD's radii (but at least 2 Å for metals), then converged the lowest candidates, followed each saddle downhill to both its ends by relaxations in short steps, and gave the vibrations, by differences of its forces. Its basis is def2-SVP on H to F, and def2-TZVP on heavier atoms without the main groups' f functions, with diffuse functions on N, chalcogens and halogens. Every structure, vibration and energy here is from DFT or beyond. ", "energies": "Final energies are single points by PySCF, in the def2-TZVPD basis with density fitting, in SMD's continuum of water at 25 °C, with SMD18's radii for Br and I and at least 2 Å for each metal. Elements past Kr have def2's scalar-relativistic core potentials, and there is no other relativity, no spin–orbit coupling and no counterpoise correction. The second continuum is C-PCM, with 1.2 times the van der Waals radii (1.32 Å for H, and at least 2.4 Å for metals) and no surface tensions. The values in a vacuum are on the same structures. There most ions with two or more negative charges don't bind their last electrons, which only the basis holds in. CCSD(T) is a composite estimate of its basis limit in a vacuum, with ωB97M-V's solvation energy added: Hartree–Fock in quadruple zeta, MP2's correlation extrapolated from triple and quadruple zeta (both by PySCF), and Psi4's DLPNO-CCSD(T) less its local MP2 in triple zeta, with its normal cut-offs, but for a tight one on pairs and looser ones on triples. The bases are jun-cc-pV(n+d)Z for H, B to F and Al to Cl, cc-pwCVnZ for the d block, and aug-cc-pwCVnZ less its highest diffuse shell for the heavier p block, with core potentials from Cu on. The d block's outer cores and the heavier p block's d shells are correlated, and other cores are frozen. On 14 small reactions of ours, the local approximation was 0.014 eV (0.6% of their mean size) from canonical CCSD(T) on average, and at most 0.04 eV (3%), and bound every complex a little too weakly.", "charges_and_bond_orders": "Charges, Wiberg's bond orders (both in intrinsic atomic orbitals) and frontier levels are ωB97M-V's in SMD. Atoms are numbered by their lines in that point's own structure, and angles are in degrees.", "free_energies": "A free energy adds to each method's energy the zero-point and thermal terms of a rigid rotor and harmonic oscillator, with Grimme's free-rotor entropy for soft modes, at 1 mol/L. Each state is the lowest arrangement that was found for it, with no symmetry number or entropy of conformers, so values are for one bond. Changes of conformer and of hydrogen bonds, the moves of protons away from an intermediate's centre or within the reactants' and products' complexes, and a metal's uptake of water are all taken to be fast.", "barriers_and_rates": "The barrier is the largest rise in free energy along the path, from the separate reactants, their complex, or any intermediate that is reached before that rise's top. B3LYP-D4, with estimated thermal terms, judges which minima off the path are so reached. But where such a minimum seemed deep enough to raise the barrier, and its way in lay within about 30 kJ/mol of that top, ωB97M-V at 25 °C settles it for all methods. Every method's barrier is along the path that is lowest by ωB97M-V, which needn't be its own lowest. Rates are Eyring's, with no tunnelling or recrossing. The continuum is that of pure water at 25 °C at every temperature, which is a rough stand-in for a hot or concentrated bath, and its own entropy is counted in the energy. Bringing molecules together costs a gas's entropy here, so a barrier from the separate reactants probably grows too fast with temperature, by roughly 15 kJ/mol in 100 K, and these rates give no reliable activation energy."}, "known_errors": "These calculations missed their check against measurements, in every method. On 31 measured rates of molecules in water, ωB97M-V's barriers are 13 kJ/mol (17%) off on average, which is over a hundredfold in rate. It orders 49 of 53 clearly different pairs of molecules' rates rightly, but its differences are about as far off as the measured ones are large. Against 19 etch rates of Si, Ge and their compounds, each taken as one site's barrier, it's 27 kJ/mol (30%) off, and orders only 16 of 21 clear pairs rightly, so it doesn't predict selectivities. Its 22 activation energies are 30 kJ/mol (51%) too low on average. No molecule tested an oxidation, fluoride's attack on Si, or any bond of Si or Ge but Si–O, and nothing tested HfO₂, ZrO₂, a low-k film or any III–V compound but AlN. For Si–N bonds, ωB97M-V's barriers are 38 kJ/mol (40%) too low on average against six etch rates of silicon nitride, and they wrongly make it faster than silica in dilute HF. In our own tests, three new searches in place of the one, with an earlier and less thorough way of following them up, moved 102 barriers by 4 kJ/mol (6%) on average, 13 of them by over 10, and by at most 26. Converging and vibrating the structures again in a triple-zeta basis on every atom moved 21 smaller cases' barriers by 1.2 kJ/mol (1.4%) on average, and by at most 4. The forces leave out the grid's response. Adding it, on a finer grid, moved 34 structures' free energies by 0.3 kJ/mol on average (0.4% of a typical barrier), and by at most 3.", "separate_reactants": {"about": "The zero of every level is the cluster alone at 1 mol/L, and the etchant together with its waters at 1 mol/L, each in the continuum. That leaves out the coming together of F⁻ and NH₄⁺ from a dilute bath, whose free energy is −6 kJ/mol by ωB97M-V at 1 mol/L, from three waters round each. The etchant's waters are arranged as in a further search, for forms with fewer hydrogen bonds, whose softer vibrations lower the free energy. ", "cluster": {"centre": "Si2", "centre's_charge": 1.8, "centre's_neighbours": [{"atoms": "Si2–N6", "group": "NH(Si), which leaves", "length_ang": 1.714, "bond_order": 0.77, "charge": -1.21, "hydrogen_bonds_accepted": 0}, {"atoms": "Si2–O1", "group": "OH", "length_ang": 1.656, "bond_order": 0.73, "charge": -0.91, "hydrogen_bonds_accepted": 0, "angle_from_the_leaving_atom": 102}, {"atoms": "Si2–O3", "group": "OH", "length_ang": 1.655, "bond_order": 0.76, "charge": -0.91, "hydrogen_bonds_accepted": 0, "angle_from_the_leaving_atom": 111}, {"atoms": "Si2–C4", "group": "CH₂(Si)", "length_ang": 1.851, "bond_order": 0.77, "charge": -1.14, "angle_from_the_leaving_atom": 115}], "highest_filled_eV": -9.756, "lowest_empty_eV": 0.785}, "etchant_with_its_waters": {"molecules": "F⁻ + NH₄⁺ + 3 H₂O", "highest_filled_eV": -11.274, "imaginary_modes_counted_as_real_per_cm": ["50i", "33i", "23i", "15i"]}}, "mechanism": "associative: the centre takes a new group, and the bond breaks afterwards", "lowest_path_found": [{"point": "the reactants' complex", "molecules": "Si₃CH₁₁NO₂ + F⁻ + NH₄⁺ + 3 H₂O", "free_energy_at_25_C_kJ_per_mol": {"ωB97M-V": 33.2, "PBE0-D3(BJ)": 23.0, "r²SCAN-D4": 21.0, "LC-ωPBE-D3(BJ)": 36.0, "ωB97M-V in C-PCM": 25.3}, "energy_without_thermal_terms_by_ωB97M-V_kJ_per_mol": -56.1, "centre": "Si2", "centre's_charge": 1.77, "centre's_neighbours": [{"atoms": "Si2–N6", "group": "NH(Si), which leaves", "length_ang": 1.746, "bond_order": 0.72, "charge": -1.18, "hydrogen_bonds_accepted": 1}, {"atoms": "Si2–O1", "group": "OH", "length_ang": 1.648, "bond_order": 0.76, "charge": -0.91, "hydrogen_bonds_accepted": 1, "angle_from_the_leaving_atom": 107}, {"atoms": "Si2–O3", "group": "OH", "length_ang": 1.639, "bond_order": 0.79, "charge": -0.93, "hydrogen_bonds_accepted": 0, "angle_from_the_leaving_atom": 109}, {"atoms": "Si2–C4", "group": "CH₂(Si)", "length_ang": 1.85, "bond_order": 0.79, "charge": -1.12, "angle_from_the_leaving_atom": 113}]}, {"point": "saddle 1", "what": "Between the two ends of its descents, Si2–F8 forms.", "unstable_mode_per_cm": "82i", "that_mode_mostly_changes": ["Si2–F8"], "free_energy_at_25_C_kJ_per_mol": {"ωB97M-V": 60.3, "PBE0-D3(BJ)": 62.9, "r²SCAN-D4": 58.4, "LC-ωPBE-D3(BJ)": 68.7, "ωB97M-V in C-PCM": 52.0}, "energy_without_thermal_terms_by_ωB97M-V_kJ_per_mol": -27.5, "centre": "Si2", "centre's_charge": 1.77, "centre's_neighbours": [{"atoms": "Si2–N6", "group": "NH(Si), which leaves", "length_ang": 1.717, "bond_order": 0.79, "charge": -1.18, "hydrogen_bonds_accepted": 0}, {"atoms": "Si2–O1", "group": "OH", "length_ang": 1.675, "bond_order": 0.7, "charge": -0.88, "hydrogen_bonds_accepted": 1, "angle_from_the_leaving_atom": 115}, {"atoms": "Si2–O3", "group": "OH", "length_ang": 1.689, "bond_order": 0.68, "charge": -0.89, "hydrogen_bonds_accepted": 1, "angle_from_the_leaving_atom": 104}, {"atoms": "Si2–C4", "group": "CH₂(Si)", "length_ang": 1.859, "bond_order": 0.76, "charge": -1.11, "angle_from_the_leaving_atom": 118}, {"atoms": "Si2–F8", "group": "F", "length_ang": 2.44, "bond_order": 0.12, "charge": -0.7, "hydrogen_bonds_accepted": 1, "angle_from_the_leaving_atom": 75}]}, {"point": "intermediate 1", "what": "an adduct", "molecules": "Si₃CH₁₁NO₂F⁻ + NH₄⁺ + 3 H₂O", "free_energy_at_25_C_kJ_per_mol": {"ωB97M-V": 49.1, "PBE0-D3(BJ)": 52.0, "r²SCAN-D4": 45.9, "LC-ωPBE-D3(BJ)": 57.8, "ωB97M-V in C-PCM": 40.8}, "energy_without_thermal_terms_by_ωB97M-V_kJ_per_mol": -43.5, "centre": "Si2", "centre's_charge": 1.75, "centre's_neighbours": [{"atoms": "Si2–N6", "group": "NH(Si), which leaves", "length_ang": 1.742, "bond_order": 0.75, "charge": -1.17, "hydrogen_bonds_accepted": 0}, {"atoms": "Si2–O1", "group": "OH", "length_ang": 1.706, "bond_order": 0.67, "charge": -0.88, "hydrogen_bonds_accepted": 1, "angle_from_the_leaving_atom": 119}, {"atoms": "Si2–O3", "group": "OH", "length_ang": 1.761, "bond_order": 0.57, "charge": -0.9, "hydrogen_bonds_accepted": 1, "angle_from_the_leaving_atom": 95}, {"atoms": "Si2–C4", "group": "CH₂(Si)", "length_ang": 1.883, "bond_order": 0.73, "charge": -1.1, "angle_from_the_leaving_atom": 121}, {"atoms": "Si2–F8", "group": "F", "length_ang": 1.87, "bond_order": 0.36, "charge": -0.64, "hydrogen_bonds_accepted": 1, "angle_from_the_leaving_atom": 85}]}, {"point": "saddle 2", "what": "Between the two ends of its descents, H24 moves from N9 to N6.", "unstable_mode_per_cm": "1122i", "that_mode_mostly_changes": ["N6–H24", "N9–H24"], "free_energy_at_25_C_kJ_per_mol": {"ωB97M-V": 63.4, "PBE0-D3(BJ)": 60.3, "r²SCAN-D4": 53.7, "LC-ωPBE-D3(BJ)": 67.0, "ωB97M-V in C-PCM": 61.0}, "energy_without_thermal_terms_by_ωB97M-V_kJ_per_mol": -12.7, "centre": "Si2", "centre's_charge": 1.76, "centre's_neighbours": [{"atoms": "Si2–N6", "group": "NH(Si), which leaves", "length_ang": 1.898, "bond_order": 0.51, "charge": -1.06, "hydrogen_bonds_accepted": 1}, {"atoms": "Si2–O1", "group": "OH", "length_ang": 1.694, "bond_order": 0.68, "charge": -0.87, "hydrogen_bonds_accepted": 1, "angle_from_the_leaving_atom": 88}, {"atoms": "Si2–O3", "group": "OH", "length_ang": 1.697, "bond_order": 0.68, "charge": -0.86, "hydrogen_bonds_accepted": 1, "angle_from_the_leaving_atom": 87}, {"atoms": "Si2–C4", "group": "CH₂(Si)", "length_ang": 1.877, "bond_order": 0.75, "charge": -1.1, "angle_from_the_leaving_atom": 97}, {"atoms": "Si2–F8", "group": "F", "length_ang": 1.787, "bond_order": 0.44, "charge": -0.64, "hydrogen_bonds_accepted": 1, "angle_from_the_leaving_atom": 171}], "other_changing_bonds": [{"atoms": "N6–H24", "length_ang": 1.313, "bond_order": 0.42}, {"atoms": "N9–H24", "length_ang": 1.297, "bond_order": 0.44}]}, {"point": "intermediate 2", "what": "an adduct", "molecules": "Si₃CH₁₂NO₂F + NH₃ + 3 H₂O", "free_energy_at_25_C_kJ_per_mol": {"ωB97M-V": 36.9, "PBE0-D3(BJ)": 42.0, "r²SCAN-D4": 33.8, "LC-ωPBE-D3(BJ)": 48.3, "ωB97M-V in C-PCM": 30.6}, "energy_without_thermal_terms_by_ωB97M-V_kJ_per_mol": -50.2, "centre": "Si2", "centre's_charge": 1.78, "centre's_neighbours": [{"atoms": "Si2–N6", "group": "NH₂(Si), which leaves", "length_ang": 2.087, "bond_order": 0.35, "charge": -0.94, "hydrogen_bonds_accepted": 0}, {"atoms": "Si2–O1", "group": "OH", "length_ang": 1.661, "bond_order": 0.74, "charge": -0.92, "hydrogen_bonds_accepted": 1, "angle_from_the_leaving_atom": 86}, {"atoms": "Si2–O3", "group": "OH", "length_ang": 1.664, "bond_order": 0.72, "charge": -0.91, "hydrogen_bonds_accepted": 0, "angle_from_the_leaving_atom": 83}, {"atoms": "Si2–C4", "group": "CH₂(Si)", "length_ang": 1.873, "bond_order": 0.76, "charge": -1.11, "angle_from_the_leaving_atom": 90}, {"atoms": "Si2–F8", "group": "F", "length_ang": 1.737, "bond_order": 0.48, "charge": -0.62, "hydrogen_bonds_accepted": 1, "angle_from_the_leaving_atom": 176}]}, {"point": "saddle 3", "what": "Between the two ends of its descents, H14 moves from O3 to N9.", "unstable_mode_per_cm": "780i", "that_mode_mostly_changes": ["O3–H14", "N9–H14"], "free_energy_at_25_C_kJ_per_mol": {"ωB97M-V": 43.0, "PBE0-D3(BJ)": 42.3, "r²SCAN-D4": 32.7, "LC-ωPBE-D3(BJ)": 47.2, "ωB97M-V in C-PCM": 44.9}, "energy_without_thermal_terms_by_ωB97M-V_kJ_per_mol": -33.9, "note": "By ωB97M-V, with the thermal terms, it lies under a neighbouring minimum, and so is no barrier from that side.", "centre": "Si2", "centre's_charge": 1.77, "centre's_neighbours": [{"atoms": "Si2–N6", "group": "NH₂(Si), which leaves", "length_ang": 2.113, "bond_order": 0.34, "charge": -0.94, "hydrogen_bonds_accepted": 0}, {"atoms": "Si2–O1", "group": "OH", "length_ang": 1.678, "bond_order": 0.72, "charge": -0.9, "hydrogen_bonds_accepted": 0, "angle_from_the_leaving_atom": 83}, {"atoms": "Si2–O3", "group": "O", "length_ang": 1.637, "bond_order": 0.79, "charge": -0.96, "hydrogen_bonds_accepted": 3, "angle_from_the_leaving_atom": 88}, {"atoms": "Si2–C4", "group": "CH₂(Si)", "length_ang": 1.878, "bond_order": 0.75, "charge": -1.11, "angle_from_the_leaving_atom": 89}, {"atoms": "Si2–F8", "group": "F", "length_ang": 1.747, "bond_order": 0.47, "charge": -0.62, "hydrogen_bonds_accepted": 1, "angle_from_the_leaving_atom": 175}], "other_changing_bonds": [{"atoms": "O3–H14", "length_ang": 1.238, "bond_order": 0.39}, {"atoms": "N9–H14", "length_ang": 1.262, "bond_order": 0.46}]}, {"point": "intermediate 3", "what": "an adduct", "molecules": "Si₃CH₁₁NO₂F⁻ + NH₄⁺ + 3 H₂O", "free_energy_at_25_C_kJ_per_mol": {"ωB97M-V": 47.6, "PBE0-D3(BJ)": 48.7, "r²SCAN-D4": 39.3, "LC-ωPBE-D3(BJ)": 53.6, "ωB97M-V in C-PCM": 48.9}, "energy_without_thermal_terms_by_ωB97M-V_kJ_per_mol": -38.3, "centre": "Si2", "centre's_charge": 1.76, "centre's_neighbours": [{"atoms": "Si2–N6", "group": "NH₂(Si), which leaves", "length_ang": 2.173, "bond_order": 0.3, "charge": -0.94, "hydrogen_bonds_accepted": 0}, {"atoms": "Si2–O1", "group": "O", "length_ang": 1.618, "bond_order": 0.85, "charge": -1.01, "hydrogen_bonds_accepted": 3, "angle_from_the_leaving_atom": 88}, {"atoms": "Si2–O3", "group": "OH", "length_ang": 1.682, "bond_order": 0.71, "charge": -0.9, "hydrogen_bonds_accepted": 0, "angle_from_the_leaving_atom": 82}, {"atoms": "Si2–C4", "group": "CH₂(Si)", "length_ang": 1.879, "bond_order": 0.75, "charge": -1.11, "angle_from_the_leaving_atom": 88}, {"atoms": "Si2–F8", "group": "F", "length_ang": 1.751, "bond_order": 0.47, "charge": -0.63, "hydrogen_bonds_accepted": 1, "angle_from_the_leaving_atom": 174}]}, {"point": "saddle 4", "what": "Between the two ends of its descents, Si2–N6 breaks.", "unstable_mode_per_cm": "123i", "that_mode_mostly_changes": ["Si2–N6"], "free_energy_at_25_C_kJ_per_mol": {"ωB97M-V": 45.6, "PBE0-D3(BJ)": 47.4, "r²SCAN-D4": 38.3, "LC-ωPBE-D3(BJ)": 52.4, "ωB97M-V in C-PCM": 49.3}, "energy_without_thermal_terms_by_ωB97M-V_kJ_per_mol": -36.8, "note": "By ωB97M-V, with the thermal terms, it lies under a neighbouring minimum, and so is no barrier from that side.", "centre": "Si2", "centre's_charge": 1.78, "centre's_neighbours": [{"atoms": "Si2–N6", "group": "NH₂(Si), which leaves", "length_ang": 2.371, "bond_order": 0.21, "charge": -0.96, "hydrogen_bonds_accepted": 0}, {"atoms": "Si2–O1", "group": "O", "length_ang": 1.609, "bond_order": 0.87, "charge": -1.01, "hydrogen_bonds_accepted": 3, "angle_from_the_leaving_atom": 86}, {"atoms": "Si2–O3", "group": "OH", "length_ang": 1.673, "bond_order": 0.72, "charge": -0.9, "hydrogen_bonds_accepted": 0, "angle_from_the_leaving_atom": 80}, {"atoms": "Si2–C4", "group": "CH₂(Si)", "length_ang": 1.871, "bond_order": 0.76, "charge": -1.11, "angle_from_the_leaving_atom": 85}, {"atoms": "Si2–F8", "group": "F", "length_ang": 1.721, "bond_order": 0.5, "charge": -0.62, "hydrogen_bonds_accepted": 1, "angle_from_the_leaving_atom": 174}]}, {"point": "the products' complex", "molecules": "Si₂CH₆O₂F⁻ + SiH₅N + NH₄⁺ + 3 H₂O", "free_energy_at_25_C_kJ_per_mol": {"ωB97M-V": 6.6, "PBE0-D3(BJ)": -1.0, "r²SCAN-D4": -5.7, "LC-ωPBE-D3(BJ)": 12.7, "ωB97M-V in C-PCM": 2.9}, "energy_without_thermal_terms_by_ωB97M-V_kJ_per_mol": -69.8, "centre": "Si2", "centre's_charge": 1.84, "centre's_neighbours": [{"atoms": "Si2–N6", "group": "NH₂(Si), which leaves", "length_ang": 3.706, "bond_order": 0, "charge": -1.0, "hydrogen_bonds_accepted": 1}, {"atoms": "Si2–O1", "group": "O", "length_ang": 1.592, "bond_order": 0.94, "charge": -1.04, "hydrogen_bonds_accepted": 3}, {"atoms": "Si2–O3", "group": "OH", "length_ang": 1.655, "bond_order": 0.72, "charge": -0.92, "hydrogen_bonds_accepted": 1}, {"atoms": "Si2–C4", "group": "CH₂(Si)", "length_ang": 1.856, "bond_order": 0.75, "charge": -1.14}, {"atoms": "Si2–F8", "group": "F", "length_ang": 1.64, "bond_order": 0.59, "charge": -0.6, "hydrogen_bonds_accepted": 0}]}], "barrier": {"at_25_C_kJ_per_mol": {"ωB97M-V": 63.4, "PBE0-D3(BJ)": 62.9, "r²SCAN-D4": 58.4, "LC-ωPBE-D3(BJ)": 68.7, "ωB97M-V in C-PCM": 61.0}, "range_over_the_methods_kJ_per_mol": 10.3, "that_range_as_percent_of_ωB97M-V's_barrier": 16, "by_ωB97M-V_it_runs": "from the separate reactants to saddle 2", "its_parts_by_ωB97M-V_kJ_per_mol": {"energy_in_a_vacuum": -117.0, "the_continuum": 104.3, "zero_point_energy": 8.6, "thermal_enthalpy": -6.9, "minus_T_times_entropy": 74.4}, "the_same_rise_by_the_structures'_B3LYP-D4_kJ_per_mol": 79.5}, "rates": [{"celsius": 25, "barrier_by_ωB97M-V_kJ_per_mol": 63.4, "log10_of_the_rate_per_second_with_1_mol_per_L_of_etchant_with_its_parts_together": {"ωB97M-V": 1.7, "PBE0-D3(BJ)": 1.8, "r²SCAN-D4": 2.6, "LC-ωPBE-D3(BJ)": 0.7, "ωB97M-V in C-PCM": 2.1}}, {"celsius": 80, "barrier_by_ωB97M-V_kJ_per_mol": 76.2, "log10_of_the_rate_per_second_with_1_mol_per_L_of_etchant_with_its_parts_together": {"ωB97M-V": 1.6, "PBE0-D3(BJ)": 1.6, "r²SCAN-D4": 2.2, "LC-ωPBE-D3(BJ)": 0.7, "ωB97M-V in C-PCM": 1.9}}], "net_reaction": {"about": "That bond's reaction with the neutral reagent, between separate molecules in the continuum with no explicit water, each at 1 mol/L but for water, which is pure. Against eight measured equilibria, ωB97M-V's net reactions are 28 kJ/mol (109%) too favourable for the four in which HF replaces a borate's OH, and 6 (47%) off on average for the rest. Against the NBS tables (Wagman et al., J. Phys. Chem. Ref. Data 11, Suppl. 2, 1982), ωB97M-V in SMD hydrates a lone HF 14 kJ/mol (43%) too weakly, and a water 4 kJ/mol (16%) too strongly, which by itself makes the side with HF too high.", "smiles": "F + O[Si](O)(C[SiH3])N[SiH3] >> N[SiH3] + O[Si](O)(F)C[SiH3]", "free_energy_at_25_C_kJ_per_mol": {"ωB97M-V": -76.6, "PBE0-D3(BJ)": -71.6, "r²SCAN-D4": -81.1, "LC-ωPBE-D3(BJ)": -70.3, "CCSD(T)": -75.4, "ωB97M-V in C-PCM": -78.3}, "energy_without_thermal_terms_by_ωB97M-V_kJ_per_mol": -68.1}, "other_saddles_or_held_points": {"about": "These are the structures' own B3LYP-D4 energies, with no thermal terms, above the reactants' complex. None is on the paths above.", "list": [{"between": ["the reactants' complex", "intermediate 3"], "is_a_saddle": true, "energy_kJ_per_mol": 71.3, "changing_bonds_ang": ["Si–F 2.38"]}, {"between": ["the reactants' complex", "the products' complex"], "is_a_saddle": true, "energy_kJ_per_mol": 81.0, "changing_bonds_ang": ["Si–N 1.94", "Si–F 2.36"]}, {"between": ["intermediate 3", "intermediate 1"], "is_a_saddle": true, "energy_kJ_per_mol": 91.1, "changing_bonds_ang": ["N–H 1.24", "O–H 1.29"]}, {"between": ["the products' complex", "intermediate 1"], "is_a_saddle": true, "energy_kJ_per_mol": 92.2, "changing_bonds_ang": ["Si–N 1.96", "N–H 1.23", "O–H 1.30"]}]}, "starts_in_the_search": 10047, "series": ["Si(OH)₂R–NHSiH₃, in which what changes is the group R on the centre", "Si(CH₂SiH₃)(OH)₂–NHSiH₃ with each etchant"], "structures_ang": {"the separate cluster": ["O 1.724 0.617 -0.516", "Si 0.727 -0.699 -0.399", "O 1.477 -2.098 -0.866", "C -0.741 -0.536 -1.515", "Si -1.819 0.973 -1.259", "N 0.370 -0.731 1.277", "Si 0.544 0.531 2.450", "H 1.904 0.996 -1.389", "H 2.237 -2.396 -0.343", "H -1.373 -1.432 -1.381", "H -0.397 -0.545 -2.565", "H -2.964 0.970 -2.208", "H -1.047 2.224 -1.479", "H -2.369 1.009 0.122", "H -0.027 -1.601 1.632", "H 0.018 1.818 1.931", "H -0.223 0.139 3.658", "H 1.958 0.762 2.850"], "the reactants' complex": ["O 1.026 0.771 0.577", "Si 0.597 -0.349 -0.554", "O -0.225 -1.611 0.094", "C 2.153 -1.015 -1.302", "Si 1.966 -2.363 -2.587", "N -0.429 0.458 -1.714", "Si -0.054 1.940 -2.557", "F -1.295 0.234 3.574", "N 1.153 -0.516 3.191", "O -0.937 2.135 1.783", "O -2.762 1.201 -0.146", "O -2.400 -1.019 1.551", "H 0.306 1.335 0.988", "H -1.043 -1.425 0.637", "H 2.686 -0.170 -1.774", "H 2.806 -1.394 -0.496", "H 1.445 -3.615 -1.979", "H 1.024 -1.947 -3.660", "H 3.273 -2.674 -3.224", "H -0.930 -0.210 -2.309", "H -1.259 2.373 -3.306", "H 1.070 1.797 -3.521", "H 0.317 2.968 -1.558", "H 0.141 -0.245 3.425", "H 1.389 -0.081 2.280", "H 1.795 -0.180 3.915", "H 1.242 -1.534 3.113", "H -1.111 1.482 2.512", "H -1.675 1.994 1.154", "H -3.480 1.556 -0.691", "H -2.037 0.957 -0.771", "H -2.022 -0.572 2.356", "H -2.729 -0.279 0.997"], "saddle 1": ["O -1.136 0.916 -1.074", "Si -0.949 -0.578 -0.340", "O -1.025 -1.598 -1.684", "C 0.770 -0.949 0.260", "Si 0.873 -2.413 1.417", "N -2.268 -1.077 0.639", "Si -2.906 -0.397 2.099", "F -0.999 1.028 1.496", "N 1.007 2.687 1.498", "O 2.741 2.018 -0.652", "O 1.082 -1.261 -3.459", "O 1.053 1.443 -2.714", "H -1.219 1.594 -0.381", "H -1.866 -1.629 -2.164", "H 1.405 -1.159 -0.617", "H 1.207 -0.083 0.777", "H 0.207 -3.611 0.840", "H 0.233 -2.118 2.724", "H 2.291 -2.780 1.686", "H -2.761 -1.906 0.307", "H -2.051 -0.471 3.307", "H -3.538 0.941 1.985", "H -4.053 -1.317 2.406", "H 0.669 3.647 1.372", "H 1.648 2.440 0.707", "H 1.526 2.639 2.380", "H 0.179 2.010 1.526", "H 3.217 1.206 -0.421", "H 2.173 1.768 -1.427", "H 0.306 -1.455 -2.882", "H 0.773 -1.428 -4.362", "H 0.232 1.359 -2.178", "H 1.176 0.534 -3.072"], "intermediate 1": ["O -0.986 1.293 -0.891", "Si -0.949 -0.246 -0.154", "O -1.166 -1.053 -1.705", "C 0.716 -1.070 0.146", "Si 0.571 -2.675 1.084", "N -2.409 -0.879 0.555", "Si -3.087 -0.516 2.095", "F -0.754 0.674 1.462", "N 1.387 2.336 1.727", "O 2.986 1.847 -0.520", "O 0.834 -0.949 -3.505", "O 1.188 1.648 -2.544", "H -0.992 2.019 -0.252", "H -1.996 -0.833 -2.152", "H 1.209 -1.295 -0.813", "H 1.394 -0.420 0.720", "H -0.305 -3.650 0.380", "H 0.016 -2.471 2.448", "H 1.901 -3.330 1.251", "H -2.929 -1.547 -0.011", "H -2.245 -0.912 3.254", "H -3.454 0.914 2.282", "H -4.353 -1.298 2.197", "H 0.554 1.706 1.687", "H 1.915 2.158 2.588", "H 2.003 2.157 0.892", "H 1.079 3.314 1.725", "H 3.423 0.988 -0.418", "H 2.371 1.732 -1.294", "H 0.067 -1.027 -2.872", "H 0.440 -0.990 -4.389", "H 0.375 1.601 -1.984", "H 1.193 0.771 -2.991"], "saddle 2": ["O -0.937 1.022 0.205", "Si 0.635 0.446 0.468", "O 1.724 0.227 -0.814", "C 1.164 0.117 2.238", "Si -0.184 0.429 3.493", "N -0.011 -1.298 0.088", "Si 1.139 -2.595 -0.215", "F 1.177 2.146 0.571", "N -1.488 -1.067 -2.051", "O 0.704 3.488 -1.855", "O -3.301 -0.231 0.842", "O 0.480 0.958 -3.205", "H -1.025 1.981 0.307", "H 2.396 0.923 -0.870", "H 2.014 0.765 2.506", "H 1.492 -0.927 2.368", "H 0.298 0.180 4.879", "H -1.350 -0.467 3.262", "H -0.671 1.832 3.433", "H -0.689 -1.578 0.804", "H 1.430 -2.659 -1.666", "H 2.407 -2.427 0.533", "H 0.515 -3.877 0.201", "H -0.764 -1.199 -0.984", "H -1.026 -0.395 -2.677", "H -2.414 -0.704 -1.812", "H -1.611 -1.949 -2.555", "H 0.897 3.111 -0.974", "H 0.603 2.698 -2.426", "H -3.174 -0.543 1.750", "H -2.449 0.211 0.617", "H 1.002 0.580 -2.461", "H 1.015 0.802 -3.998"], "intermediate 2": ["O 0.829 -1.123 0.489", "Si 0.403 0.464 0.247", "O -1.212 0.862 0.198", "C 1.690 1.819 0.378", "Si 0.989 3.543 0.187", "N 0.114 0.537 2.313", "Si -1.441 -0.132 2.900", "F 0.540 0.364 -1.482", "N 2.258 -2.414 -1.394", "O -1.009 -1.607 -2.653", "O -1.160 -2.950 -0.203", "O -2.762 0.451 -2.065", "H 1.374 -1.571 -0.246", "H -1.685 0.788 -0.663", "H 2.433 1.679 -0.425", "H 2.232 1.779 1.337", "H 2.063 4.572 0.230", "H 0.270 3.694 -1.104", "H 0.031 3.851 1.284", "H 0.197 1.511 2.625", "H -1.806 -1.321 2.109", "H -2.464 0.929 2.826", "H -1.255 -0.534 4.317", "H 1.735 -3.219 -1.744", "H 3.158 -2.770 -1.061", "H 2.457 -1.820 -2.202", "H 0.913 0.053 2.734", "H -1.137 -2.168 -1.853", "H -0.320 -0.973 -2.370", "H -1.988 -2.778 0.269", "H -0.514 -2.314 0.185", "H -2.695 1.118 -2.765", "H -2.239 -0.319 -2.396"], "saddle 3": ["O 2.284 -0.608 0.816", "Si 0.702 -0.827 0.301", "O -0.124 0.438 -0.329", "C -0.235 -2.397 0.730", "Si -2.070 -2.285 0.391", "N 0.253 -0.080 2.226", "Si 1.089 1.419 2.730", "F 1.226 -1.435 -1.251", "N -1.098 0.251 -2.624", "O 1.383 2.475 -1.325", "O 2.339 0.420 -3.006", "O -1.960 1.963 0.866", "H -2.113 0.372 -2.601", "H -0.595 0.324 -1.468", "H -0.110 -2.673 1.789", "H 0.159 -3.233 0.128", "H -2.340 -2.022 -1.047", "H -2.695 -1.188 1.179", "H -2.768 -3.549 0.754", "H -0.764 0.042 2.265", "H 1.328 2.281 1.560", "H 2.357 1.023 3.375", "H 0.236 2.133 3.710", "H -0.706 0.969 -3.239", "H -0.899 -0.661 -3.043", "H 0.751 3.088 -1.728", "H 0.462 -0.827 2.897", "H 0.822 1.787 -0.879", "H 2.946 -0.844 0.150", "H -1.281 1.383 0.423", "H 1.969 -0.304 -2.463", "H 2.060 1.225 -2.517", "H -2.607 1.340 1.229"], "intermediate 3": ["O -0.428 0.301 -0.183", "Si 0.969 -0.232 0.436", "O 1.198 -0.275 2.101", "C 2.176 -1.145 -0.678", "Si 1.586 -1.278 -2.446", "N -0.001 -2.136 0.832", "Si -1.210 -2.125 2.138", "F 1.821 1.292 0.299", "N -0.342 2.342 -1.785", "O -1.854 1.972 1.314", "O -2.467 -1.153 -0.967", "O 0.437 3.581 1.068", "H -0.372 1.451 -1.129", "H 1.663 0.502 2.443", "H 3.136 -0.603 -0.693", "H 2.385 -2.165 -0.318", "H 2.582 -1.981 -3.301", "H 0.311 -2.039 -2.535", "H 1.358 0.064 -3.044", "H 0.732 -2.823 1.034", "H -1.855 -0.802 2.234", "H -2.244 -3.153 1.866", "H -0.509 -2.461 3.396", "H -1.243 2.485 -2.251", "H 0.387 2.234 -2.497", "H -0.422 -2.426 -0.056", "H -0.127 3.162 -1.205", "H -2.024 1.571 2.179", "H -1.346 1.276 0.802", "H -1.691 -0.588 -0.667", "H -3.226 -0.815 -0.471", "H 1.031 2.842 0.831", "H -0.414 3.124 1.255"], "saddle 4": ["O -0.389 0.407 -0.123", "Si 0.987 -0.155 0.492", "O 1.154 -0.282 2.151", "C 2.097 -1.207 -0.586", "Si 1.477 -1.396 -2.340", "N -0.199 -2.170 0.887", "Si -1.413 -2.053 2.159", "F 1.922 1.285 0.371", "N -0.255 2.358 -1.839", "O -1.799 2.118 1.331", "O -2.455 -0.883 -1.137", "O 0.583 3.603 1.277", "H -0.296 1.525 -1.116", "H 1.653 0.449 2.545", "H 3.091 -0.733 -0.638", "H 2.243 -2.215 -0.166", "H 2.433 -2.179 -3.170", "H 0.170 -2.104 -2.380", "H 1.297 -0.072 -2.994", "H 0.502 -2.885 1.094", "H -1.986 -0.693 2.208", "H -2.520 -3.017 1.931", "H -0.752 -2.378 3.443", "H -0.635 2.067 -2.745", "H 0.717 2.657 -1.971", "H -0.599 -2.404 -0.025", "H -0.797 3.155 -1.491", "H -2.035 1.711 2.178", "H -1.306 1.403 0.829", "H -1.652 -0.419 -0.754", "H -2.086 -1.542 -1.742", "H 1.145 2.877 0.946", "H -0.297 3.173 1.375"], "the products' complex": ["O 1.308 -0.334 0.583", "Si 0.874 -1.207 -0.675", "O -0.768 -1.293 -0.864", "C 1.716 -0.740 -2.262", "Si 1.495 1.017 -2.872", "N -1.998 1.134 -0.606", "Si -3.339 1.097 0.508", "F 1.242 -2.784 -0.419", "N -0.245 -0.699 2.736", "O 3.842 0.450 0.875", "O -2.037 -2.448 1.325", "O 0.506 2.230 0.750", "H -1.187 1.675 -0.276", "H -1.259 -0.413 -0.796", "H 2.800 -0.911 -2.140", "H 1.370 -1.422 -3.060", "H 2.097 1.993 -1.927", "H 2.149 1.200 -4.195", "H 0.056 1.358 -3.027", "H -2.218 1.430 -1.559", "H -4.317 0.089 0.035", "H -4.048 2.398 0.652", "H -2.802 0.708 1.833", "H -0.710 0.175 3.001", "H 0.433 -0.524 1.922", "H 0.253 -1.075 3.548", "H -0.959 -1.383 2.407", "H 4.366 -0.350 1.022", "H 2.904 0.123 0.767", "H -1.630 -2.149 0.478", "H -1.836 -3.394 1.379", "H 1.098 2.757 0.194", "H 0.843 1.296 0.665"]}, "run_times": ["search by a learned potential (OrbMol-v2) plus a model of solvation (33 atoms): 1,027 s on 32 vCPUs (AMD EPYC).", "convergence of saddles, with the descents to their ends, by B3LYP-D4 in C-PCM water, in PySCF, 9 runs (33 atoms): 646 to 1,540 s each on 16 vCPUs (AMD EPYC, Intel Xeon).", "relaxation of the lowest candidates by B3LYP-D4 in C-PCM water, in PySCF, 6 runs (33 atoms): 79 to 728 s each on 16 vCPUs (AMD EPYC, Intel Xeon).", "vibrations by B3LYP-D4 in C-PCM water, in PySCF, 9 runs (33 atoms): 854 to 1,300 s each on 32 vCPUs (AMD EPYC, Intel Xeon).", "def2-TZVPD single points in PySCF, in four functionals in SMD water, and in ωB97M-V also in C-PCM and a vacuum, 12 runs (33 atoms): 633 to 872 s each on 8 vCPUs (AMD EPYC, Intel Xeon).", "search by a learned potential (OrbMol-v2) plus a model of solvation, 3 runs (13 to 18 atoms): 39 to 397 s each on 16 vCPUs (AMD EPYC).", "relaxation of the lowest candidates by B3LYP-D4 in C-PCM water, in PySCF (18 atoms): 223 s on 8 vCPUs (AMD EPYC).", "vibrations by B3LYP-D4 in C-PCM water, in PySCF (18 atoms): 230 s on 16 vCPUs (Intel Xeon).", "relaxation of the lowest candidates by B3LYP-D4 in C-PCM water, in PySCF, 4 runs (2 to 15 atoms): 12 to 165 s each on 4 vCPUs (AMD EPYC).", "vibrations by B3LYP-D4 in C-PCM water, in PySCF, 4 runs (2 to 15 atoms): 7 to 311 s each on 4 vCPUs (AMD EPYC).", "search by a learned potential (OrbMol-v2) plus a model of solvation, 2 runs (2 to 7 atoms): 11 to 22 s each on 4 vCPUs (AMD EPYC).", "def2-TZVPD single points in PySCF, in four functionals in SMD water, and in ωB97M-V also in C-PCM and a vacuum, 5 runs (2 to 18 atoms): 11 to 272 s each on 4 vCPUs (AMD EPYC, Intel Xeon)."]}